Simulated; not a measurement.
{"formula": "Bi3TiNbO9", "space_group": "P2_1", "property": "phonon spectrum", "method": {"name": "harmonic phonons by finite displacements in r²SCAN", "program": "The DFT code for the forces and phonopy 4.13 for the interpolation, with our own scripts for the force constants and sums", "known_error": "In our tests of r²SCAN on insulators without moments, the highest optical frequency at Γ, without any longitudinal shift, was typically 1.3% from the measured one (91 crystals) and the entropy at 298 K 1.2% (62), with nine in ten within about 6 and 4%, but one soft polar mode was 30% too low."}, "notes": ["The force constants are from frozen waves at 8 distinct wavevectors, on a superlattice that is at least 10 Å across.", "The LO–TO splitting is from Born charges and ε∞ found by perturbation theory with r²SCAN.", "The sums over the modes are given whether or not the crystal survives to each temperature, and leave out anharmonicity and thermal expansion.", "An instability between the calculated wavevectors could be missed, as could a weak one to a uniform strain.", "The Debye temperature is that of a Debye spectrum with the same mean frequency, and can lie far from the usual one, which rests on the sound waves.", "The dispersion's lines are in the reciprocal axes of the conventional cell, and run from Γ up to the wave that doubles the primitive cell. A point with * is interpolated, which is least sure for the lowest branches, and can make a real mode imaginary. At ζ = 0 the longitudinal modes have their shift for that direction.", "Wavevectors q are in the reciprocal axes of the conventional cell.", "The vibrations are calculated without spin–orbit coupling, which can shift them with such heavy atoms.", "The remaining notes are on the crystal's structure and ground state.", "With spin–orbit coupling a gap in r²SCAN is usually too narrow, so it needn't be nearer the real one than the gap without."], "values": {"has_imaginary_modes": false, "highest_frequency_cm-1": 829, "optical_frequencies_at_gamma_cm-1": [37, 40, 45, 51, 56, 71, 72, 76, 79, 88, 93, 105, 105, 116, 118, 118, 130, 136, 146, 154, 157, 166, 168, 175, 179, 181, 189, 199, 200, 210, 213, 222, 227, 230, 236, 243, 246, 253, 259, 262, 277, 290, 291, 311, 322, 322, 335, 336, 352, 356, 360, 363, 367, 373, 379, 383, 391, 404, 417, 424, 439, 445, 452, 466, 470, 491, 511, 514, 527, 536, 555, 563, 570, 581, 589, 654, 656, 739, 811, 825, 828], "frequencies_at_zone_boundary_cm-1": {"q = (0, 0, 1/2)": [25, 27, 32, 36, 47, 52, 52, 53, 67, 75, 79, 79, 87, 90, 105, 107, 116, 121, 121, 136, 143, 151, 157, 159, 170, 172, 177, 182, 187, 194, 202, 205, 207, 217, 221, 227, 234, 241, 244, 255, 259, 260, 264, 274, 290, 295, 312, 321, 327, 331, 335, 355, 356, 360, 364, 376, 380, 382, 390, 404, 415, 424, 438, 438, 452, 462, 466, 490, 491, 511, 522, 532, 555, 558, 563, 582, 588, 590, 655, 656, 811, 812, 828, 828], "q = (1/2, 1/2, 0)": [32, 32, 41, 41, 55, 55, 62, 62, 73, 73, 74, 74, 101, 101, 126, 126, 131, 131, 139, 139, 145, 145, 151, 151, 157, 157, 171, 171, 192, 192, 217, 217, 232, 232, 242, 242, 259, 259, 280, 280, 287, 287, 304, 304, 312, 312, 327, 327, 339, 339, 361, 361, 370, 370, 385, 385, 404, 404, 418, 418, 432, 432, 442, 442, 449, 449, 490, 490, 497, 497, 504, 504, 515, 515, 540, 540, 648, 648, 672, 672, 770, 770, 801, 801], "q = (1/2, 1/2, 1/2)": [33, 33, 40, 40, 56, 56, 62, 62, 73, 73, 75, 75, 102, 102, 123, 123, 132, 132, 142, 142, 144, 144, 149, 149, 160, 160, 170, 170, 192, 192, 217, 217, 232, 232, 242, 242, 260, 260, 280, 280, 287, 287, 304, 304, 312, 312, 327, 327, 338, 338, 363, 363, 369, 369, 383, 383, 406, 406, 418, 418, 433, 433, 441, 441, 449, 449, 491, 491, 496, 496, 505, 505, 513, 513, 540, 540, 649, 649, 671, 671, 770, 770, 801, 801], "q = (1/2, 0, 0)": [34, 36, 42, 48, 51, 53, 65, 74, 76, 76, 80, 86, 87, 97, 106, 113, 121, 125, 136, 136, 138, 154, 154, 160, 166, 171, 172, 189, 197, 201, 204, 207, 214, 231, 242, 246, 259, 267, 279, 282, 283, 286, 290, 292, 301, 310, 323, 326, 331, 334, 338, 354, 354, 362, 368, 373, 375, 385, 395, 397, 397, 420, 424, 445, 449, 453, 464, 469, 473, 483, 526, 539, 543, 568, 584, 584, 630, 637, 687, 696, 770, 780, 810, 819], "q = (1/2, 0, 1/2)": [34, 37, 45, 46, 51, 52, 66, 75, 76, 76, 81, 82, 91, 94, 106, 109, 121, 128, 136, 139, 141, 153, 154, 159, 163, 169, 177, 186, 194, 200, 202, 216, 220, 230, 239, 247, 254, 268, 276, 279, 281, 286, 290, 301, 303, 311, 317, 329, 330, 339, 342, 346, 348, 359, 369, 373, 383, 390, 395, 396, 398, 419, 425, 445, 447, 455, 458, 470, 478, 480, 526, 540, 541, 568, 584, 586, 628, 637, 690, 694, 770, 781, 810, 819], "q = (0, 1/2, 0)": [38, 38, 49, 49, 55, 55, 63, 63, 72, 72, 82, 82, 94, 94, 115, 115, 129, 129, 137, 137, 150, 150, 160, 160, 175, 175, 186, 186, 194, 194, 200, 200, 218, 218, 242, 242, 251, 251, 258, 258, 275, 275, 287, 287, 310, 310, 317, 317, 332, 332, 345, 345, 373, 373, 374, 374, 395, 395, 408, 408, 416, 416, 426, 426, 440, 440, 467, 467, 509, 509, 523, 523, 541, 541, 572, 572, 649, 649, 679, 679, 776, 776, 812, 812], "q = (0, 1/2, 1/2)": [42, 42, 45, 45, 58, 58, 61, 61, 75, 75, 77, 77, 97, 97, 118, 118, 128, 128, 142, 142, 146, 146, 159, 159, 171, 171, 185, 185, 192, 192, 203, 203, 223, 223, 236, 236, 251, 251, 266, 266, 276, 276, 286, 286, 303, 303, 317, 317, 335, 335, 342, 342, 370, 370, 382, 382, 390, 390, 409, 409, 415, 415, 431, 431, 434, 434, 474, 474, 502, 502, 520, 520, 545, 545, 572, 572, 650, 650, 679, 679, 776, 776, 812, 812]}, "dispersion_cm-1": {"(ζ, 0, 0)": {"ζ = 0": [0, 0, 0, 37, 43, 45, 52, 56, 71, 72, 79, 80, 88, 105, 105, 112, 116, 118, 121, 130, 137, 148, 154, 157, 166, 169, 175, 180, 181, 189, 200, 206, 210, 221, 227, 227, 236, 243, 246, 253, 259, 261, 277, 289, 290, 310, 321, 322, 335, 336, 340, 356, 360, 362, 366, 373, 377, 383, 391, 404, 417, 424, 427, 444, 452, 461, 466, 471, 491, 511, 521, 536, 555, 563, 568, 579, 581, 634, 654, 707, 757, 811, 825, 828], "ζ = 1/4*": [24, 33, 38, 44, 53, 54, 57, 58, 72, 76, 81, 82, 88, 99, 102, 121, 123, 130, 134, 139, 143, 147, 153, 156, 159, 164, 175, 176, 184, 193, 203, 204, 216, 225, 235, 248, 252, 256, 259, 264, 269, 275, 282, 294, 310, 312, 319, 327, 328, 332, 343, 349, 355, 359, 365, 368, 379, 385, 398, 406, 416, 420, 425, 432, 440, 450, 464, 472, 477, 504, 527, 539, 551, 568, 572, 583, 619, 635, 673, 704, 750, 797, 818, 826], "ζ = 1/2": [34, 36, 42, 48, 51, 53, 65, 74, 76, 76, 80, 86, 87, 97, 106, 113, 121, 125, 136, 136, 138, 154, 154, 160, 166, 171, 172, 189, 197, 201, 204, 207, 214, 231, 242, 246, 259, 267, 279, 282, 283, 286, 290, 292, 301, 310, 323, 326, 331, 334, 338, 354, 354, 362, 368, 373, 375, 385, 395, 397, 397, 420, 424, 445, 449, 453, 464, 469, 473, 483, 526, 539, 543, 568, 584, 584, 630, 637, 687, 696, 770, 780, 810, 819]}, "(0, ζ, 0)": {"ζ = 0": [0, 0, 0, 40, 41, 46, 51, 56, 71, 72, 76, 79, 88, 93, 105, 105, 117, 118, 124, 135, 136, 146, 154, 161, 166, 168, 177, 179, 181, 194, 199, 202, 212, 213, 222, 229, 230, 236, 246, 253, 259, 262, 277, 284, 291, 311, 319, 322, 324, 335, 352, 354, 360, 363, 366, 367, 379, 380, 390, 398, 417, 424, 439, 445, 452, 466, 470, 485, 491, 511, 514, 527, 536, 555, 570, 581, 589, 654, 656, 697, 739, 812, 825, 828], "ζ = 1/4*": [32, 33, 33, 49, 50, 51, 53, 60, 70, 74, 78, 83, 89, 99, 102, 115, 123, 130, 134, 138, 147, 150, 153, 159, 166, 173, 175, 177, 181, 198, 204, 204, 216, 217, 229, 229, 233, 246, 251, 257, 272, 283, 288, 289, 307, 308, 310, 317, 331, 345, 346, 349, 355, 366, 370, 373, 375, 389, 393, 397, 419, 422, 432, 437, 441, 454, 454, 497, 506, 508, 514, 521, 531, 554, 577, 577, 632, 652, 661, 692, 743, 798, 820, 822], "ζ = 1/2": [38, 38, 49, 49, 55, 55, 63, 63, 72, 72, 82, 82, 94, 94, 115, 115, 129, 129, 137, 137, 150, 150, 160, 160, 175, 175, 186, 186, 194, 194, 200, 200, 218, 218, 242, 242, 251, 251, 258, 258, 275, 275, 287, 287, 310, 310, 317, 317, 332, 332, 345, 345, 373, 373, 374, 374, 395, 395, 408, 408, 416, 416, 426, 426, 440, 440, 467, 467, 509, 509, 523, 523, 541, 541, 572, 572, 649, 649, 679, 679, 776, 776, 812, 812]}, "(0, 0, ζ)": {"ζ = 0": [0, 0, 0, 37, 40, 45, 56, 68, 72, 76, 79, 83, 88, 93, 105, 106, 116, 118, 124, 130, 146, 153, 157, 160, 166, 175, 175, 181, 189, 195, 200, 203, 210, 215, 227, 227, 236, 240, 243, 246, 255, 259, 267, 277, 290, 291, 312, 322, 324, 335, 336, 354, 356, 360, 364, 373, 379, 383, 391, 404, 417, 424, 435, 441, 452, 462, 466, 490, 491, 511, 522, 533, 555, 558, 563, 581, 587, 590, 654, 657, 811, 811, 828, 828], "ζ = 1/4*": [16, 18, 24, 38, 39, 46, 55, 65, 72, 74, 79, 80, 88, 91, 105, 106, 116, 119, 123, 133, 145, 152, 157, 159, 168, 172, 178, 181, 188, 194, 201, 204, 209, 216, 223, 228, 235, 240, 243, 252, 255, 260, 266, 275, 289, 293, 312, 322, 325, 333, 335, 355, 356, 360, 364, 375, 380, 383, 390, 404, 416, 424, 436, 440, 452, 462, 466, 490, 491, 511, 522, 532, 555, 558, 563, 581, 588, 590, 655, 657, 811, 812, 828, 828], "ζ = 1/2": [25, 27, 32, 36, 47, 52, 52, 53, 67, 75, 79, 79, 87, 90, 105, 107, 116, 121, 121, 136, 143, 151, 157, 159, 170, 172, 177, 182, 187, 194, 202, 205, 207, 217, 221, 227, 234, 241, 244, 255, 259, 260, 264, 274, 290, 295, 312, 321, 327, 331, 335, 355, 356, 360, 364, 376, 380, 382, 390, 404, 415, 424, 438, 438, 452, 462, 466, 490, 491, 511, 522, 532, 555, 558, 563, 582, 588, 590, 655, 656, 811, 812, 828, 828]}}, "density_of_states": {"bin_width_cm-1": 50, "percent_of_modes": [5, 11, 9, 10, 8, 8, 9, 9, 8, 5, 5, 3, 2, 3, 0, 2, 3]}, "mean_frequency_cm-1": 311, "mean_frequency_by_element_cm-1": {"Bi": 96, "Ti": 317, "Nb": 249, "O": 389}, "debye_temperature_of_the_mean_frequency_K": 597, "widest_gap_cm-1": 14, "branch_groups": [{"branches": 80, "range_cm-1": [0, 725], "kinetic_energy_percent": {"O": 63, "Bi": 22}}, {"branches": 4, "range_cm-1": [739, 829], "kinetic_energy_percent": {"O": 93}}], "zero_point_energy_meV_per_atom": 57.9, "vibrational_free_energy_meV_per_atom": {"50 K": 57, "100 K": 55, "200 K": 42, "298 K": 21, "600 K": -81, "1000 K": -273}, "vibrational_entropy_J_per_K_mol_atoms": {"50 K": 3.0, "100 K": 7.7, "200 K": 16.8, "298 K": 24.2, "600 K": 39.6, "1000 K": 51.9}, "isochoric_heat_capacity_J_per_K_mol_atoms": {"50 K": 4.6, "100 K": 9.7, "200 K": 16.6, "298 K": 20.1, "600 K": 23.4, "1000 K": 24.4}, "isochoric_specific_heat_at_298_K_J_per_g_K": 0.308, "mean_on_site_force_constant_N_per_m": {"Bi": 178, "Ti": 354, "Nb": 481, "O": 174}, "rms_displacement_along_one_axis_at_298_K_Å": {"Bi": 0.1, "Ti": 0.073, "Nb": 0.071, "O": 0.097}, "rms_displacement_along_one_axis_at_0_K_Å": {"Bi": 0.035, "Ti": 0.039, "Nb": 0.033, "O": 0.06}, "rms_displacement_by_axis_at_298_K_Å": {"Bi": {"a": 0.09, "b": 0.09, "c": 0.117}, "Ti": {"a": 0.071, "b": 0.068, "c": 0.079}, "Nb": {"a": 0.07, "b": 0.067, "c": 0.073}, "O": {"a": 0.092, "b": 0.097, "c": 0.1}}}, "structure": {"cell": {"a": 5.398, "b": 5.459, "c": 12.936, "beta": 101.56}, "sites": [["Bi", "2a", 0.0239, -0.0077, 0.1], ["Bi", "2a", 0.2587, 1, 0.4989], ["Bi", "2a", 0.43, 0.9779, 0.8978], ["Ti", "2a", 0.333, 0.5506, 0.6745], ["Nb", "2a", 0.1662, 0.5527, 0.3247], ["O", "2a", 0.0331, 0.5564, 0.1819], ["O", "2a", 0.0304, 0.7925, 0.6309], ["O", "2a", 0.0959, 0.2942, 0.6327], ["O", "2a", 0.2386, 0.7611, -0.0006], ["O", "2a", 0.2602, 0.2611, -0.0001], ["O", "2a", 0.3257, 0.5961, 0.4998], ["O", "2a", 0.3404, 0.5723, 0.8134], ["O", "2a", 0.3676, 0.8733, 0.33], ["O", "2a", 0.4708, 0.3715, 0.3302]], "relaxed_in": "r²SCAN", "starting_structure": "a calculated one from the Materials Project"}, "ground_state": {"method": "r²SCAN", "program": "dft", "energy_above_hull_meV_per_atom": 0, "magnetic_order": "none"}, "notes_on_the_results": {"notes": ["The optical frequencies at Γ are without the shift of the longitudinal modes, which takes none above the highest.", "The zone's boundary is listed only where a wave doubles the cell. The softest mode there has 92% of its kinetic energy on Bi, and moves the atoms mostly along b. Bi moves furthest.", "The remaining notes are on the crystal's structure and ground state.", "Without spin–orbit coupling, a wide gap in r²SCAN of an oxide of Bi is typically within about 10% of the measured edge of absorption."]}, "run_times": {"this_property": ["r²SCAN single point, 379 runs: from 12 s (28 atoms, 64 k-points) to 5.3 min (56 atoms, 32 k-points) on 16 vCPUs, summing to 7.7 h.", "r²SCAN DFPT permittivity and Born charges with their ground state (28 atoms, 30 k-points, further k-points of its own for the field's response): 85 s on 16 vCPUs (Intel Xeon).", "phonopy, phonon spectrum and thermal properties from given force constants (28 atoms): 9 s on 4 vCPUs (AMD EPYC).", "phonopy, phonon density of states from given force constants (28 atoms): 4 s on 4 vCPUs (AMD EPYC).", "phonopy, phonon dispersion from given force constants (28 atoms): 2 s on 4 vCPUs (AMD EPYC).", "Together these used 124 vCPU-hours."]}}